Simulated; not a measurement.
{"formula": "C14H18Cl2N2O2", "space_group": "P-1", "property": "relaxed structure and formation energy", "method": {"name": "r²SCAN+rVV10", "program": "dft", "known_error": "On molecular and organic crystals with hydrogen in our tests, none with a Hubbard U, it put 14 formation energies 0.1 eV per atom below their measured enthalpies, and made volumes 5% too small, on average. Its competing phases and elements may have used any of our builds. Put on one zero, their energies agreed within 0.13 meV per atom in nine of ten, but about one magnetic run in fifty ended in another state."}, "notes": ["The hull is built from a list of measured and predicted phases of these elements, in the same method. Most of those were relaxed by a learned potential and then loosely by DFT, which in a few left the potential's cell as it was.", "The formation energy leaves out zero-point energy, which matters with so much hydrogen, and in our tests those of compounds rich in N–H bonds lay 0.06 to 0.19 eV per atom below their measured enthalpies.", "The cohesive energy is relative to free atoms, and not to free molecules.", "An organic compound can lie far above the hull and still keep, since its bonds change only over high barriers.", "The groups are judged by their atoms' distances, and leave out bonds to metals.", "A label such as C1 counts that element's sites, in the structure's order.", "The formation energy is relative to graphite, H₂ molecules, O₂ molecules, N₂ molecules and Cl₂ molecules.", "Our list of phases has no other structure of this formula, so none was compared.", "In a crystal of molecules, the gap in r²SCAN+rVV10 was typically 35 to 45% narrower than by G₀W₀ in our tests."], "structure": {"cell": {"a": 5.084, "b": 6.743, "c": 10.247, "alpha": 99.83, "beta": 92.8, "gamma": 91.17}, "sites": [["C", "2i", 0.0018, 0.3397, 0.0707], ["C", "2i", 0.1365, 0.9527, 0.2888], ["C", "2i", 0.1914, 0.5152, 0.9109], ["C", "2i", 0.1943, 0.3555, 0.9801], ["C", "2i", 0.2029, 0.0931, 0.1947], ["C", "2i", 0.2325, 0.6221, 0.3622], ["C", "2i", 0.3089, 0.7697, 0.2743], ["H", "2i", 0.0221, 0.585, 0.3538], ["H", "2i", 0.0717, 0.0934, 0.7247], ["H", "2i", 0.1658, 0.0396, 0.3893], ["H", "2i", 0.1888, 0.8499, 0.8249], ["H", "2i", 0.2906, 0.6896, 0.1718], ["H", "2i", 0.3414, 0.5296, 0.8413], ["H", "2i", 0.3438, 0.2434, 0.964], ["H", "2i", 0.3423, 0.4842, 0.3435], ["H", "2i", 0.5155, 0.8172, 0.2955], ["O", "2i", 0.432, 0.1271, 0.1688], ["N", "2i", 0.0073, 0.8169, 0.8546], ["Cl", "2i", 0.3073, 0.7254, 0.5355]], "relaxed_in": "r²SCAN+rVV10", "before_relaxation": {"source": "a measured one from the Crystallography Open Database", "space_group": "P-1", "cell": {"a": 5.105, "b": 6.876, "c": 10.549, "alpha": 97.74, "beta": 93.21, "gamma": 90.51}, "sites": [["C", "2i", 0.0022, 0.342, 0.0711], ["C", "2i", 0.1331, 0.9529, 0.2858], ["C", "2i", 0.1885, 0.5137, 0.9133], ["C", "2i", 0.1922, 0.3575, 0.983], ["C", "2i", 0.201, 0.0948, 0.1953], ["C", "2i", 0.236, 0.6281, 0.3632], ["C", "2i", 0.3081, 0.7737, 0.2756], ["H", "2i", 0.0476, 0.5923, 0.3477], ["H", "2i", 0.052, 0.0909, 0.7326], ["H", "2i", 0.1498, 0.0214, 0.3748], ["H", "2i", 0.1645, 0.8559, 0.8393], ["H", "2i", 0.2956, 0.7077, 0.186], ["H", "2i", 0.3186, 0.5232, 0.8534], ["H", "2i", 0.3238, 0.261, 0.971], ["H", "2i", 0.3385, 0.5073, 0.3437], ["H", "2i", 0.4926, 0.8174, 0.2966], ["O", "2i", 0.4276, 0.1286, 0.1721], ["N", "2i", 0.0077, 0.8138, 0.8547], ["Cl", "2i", 0.2997, 0.7273, 0.5288]]}}, "values": {"formation_energy_eV_per_atom": -0.252, "energy_above_hull_meV_per_atom": 190, "cohesive_energy_eV_per_atom": 4.67, "band_gap_eV": 3.53, "gap_is_direct": false, "least_direct_gap_eV": 3.7, "density_g_per_cm3": 1.52, "volume_Å3_per_atom": 9.09, "magnetic_order": "none", "covalent_groups_of_non_metals_per_formula_unit": {"C14H18Cl2N2O2": 1}, "dimensions_of_bonding": 0, "is_polar": false, "nearest_neighbours_Å": {"H–N": 1.02, "C–H": 1.08, "C–O": 1.23, "C–C": 1.39, "C–Cl": 1.81}, "neighbours": {"C1": "2 C at 1.40 Å and 1 N at 1.41 Å", "C2 and C7": "2 H at 1.09 to 1.10 Å (107° apart) and 2 C at 1.51 to 1.52 Å (C–C–C 112 to 113°)", "C3 and C4": "1 H at 1.08 Å and 2 C at 1.39 to 1.40 Å (C–C–C 120 to 121°)", "C5": "1 O at 1.23 Å, 1 N at 1.36 Å and 1 C at 1.51 Å", "C6": "2 H at 1.09 Å (109° apart), 1 C at 1.51 Å and 1 Cl at 1.81 Å (C–C–Cl 111°)", "H1, H2, H3, H5, H6, H7, H8 and H9": "1 C at 1.08 to 1.10 Å", "H4": "1 N at 1.02 Å, facing 1 O at 1.93 Å (N–H···O 158°)", "O": "1 C at 1.23 Å", "N": "1 H at 1.02 Å and 2 C at 1.36 and 1.41 Å (C–N–C 126°)", "Cl": "1 C at 1.81 Å"}, "lowest_mixture_of_other_formulas": [{"formula": "C", "share_of_atoms": 0.329}, {"formula": "NH4Cl", "space_group": "P-43m", "share_of_atoms": 0.316, "formation_energy_eV_per_atom": -0.706, "structure_is_from": "the Materials Project"}, {"formula": "CH4", "space_group": "I-43m", "share_of_atoms": 0.197, "formation_energy_eV_per_atom": -0.258, "structure_is_from": "the Materials Project"}, {"formula": "H2O", "space_group": "R-3", "share_of_atoms": 0.158, "formation_energy_eV_per_atom": -1.067, "structure_is_from": "the Materials Project"}], "energy_above_that_mixture_meV_per_atom": 190}, "measured": ["Measured at 200 K: a = 5.105 Å, b = 6.876 Å, c = 10.549 Å, α = 97.74°, β = 93.21° and γ = 90.51° (Cuzan et al., Acta Crystallographica E, 2012; COD 2233580). The relaxed volume is 5.7% smaller. In the measured cell, the relaxed fractional coordinates put every atom but H within 0.09 Å of its measured place, and every H within 0.21 Å. A measured place of H is often rough, above all where it was found with X-rays, which hardly see H and put it too near the atom that it is bonded to.", "Measured: volume 9.64 Å³/atom (200 K, diffraction).", "Measured: volume 9.72 Å³/atom (104 K, diffraction)."], "notes_on_the_results": {"notes": ["DFT reaches this structure both by itself and after a learned potential has taken the relaxation's first steps. No distortion of lower symmetry was looked for, except any that an order of spins or orbitals brings, so the crystal may be unstable against one.", "Its volume ends 6% smaller than in the measured structure from which it began. The calculation leaves out thermal and zero-point expansion.", "The strongest bonds, judged by their lengths, form separate C₁₄H₁₈O₂N₂Cl₂ groups, and the shortest contact between those is H–O at 1.93 Å. Between atoms other than H it is O–N at 2.89 Å.", "No moments survive from a start with parallel spins.", "The band gap is indirect, from Γ to the zone-boundary point k = (0.5, 0, −0.5). The least direct gap lies at the zone-boundary point k = (0, 0, 0.5). Here k is in the reciprocal axes of the conventional cell."]}, "run_times": {"relaxation_and_ground_state": ["The learned potential PET-MAD, first guess at the structure, which DFT may not use (38 atoms): 36 s on 4 vCPUs (AMD EPYC).", "r²SCAN+rVV10 single point, 2 runs (38 atoms, 30 k-points, spin-polarised): 8 to 13 s each on 16 vCPUs (AMD EPYC).", "r²SCAN+rVV10 relaxation, 4 runs (38 atoms): from 13 s (20 k-points, 11 steps) to 16 s (24 k-points, 9 steps) on 16 vCPUs (AMD EPYC), summing to 59 s.", "r²SCAN+rVV10 single point with band energies, 2 runs (38 atoms, 32 k-points): 6 s (bands at 30 k-points) and 19 s (bands at 107 k-points) on 16 vCPUs (AMD EPYC).", "Together these used 30 vCPU-minutes."]}}